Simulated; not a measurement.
{"formula": "La4CoN", "space_group": "C2/m", "property": "magnetic moments under pressure", "method": {"name": "r²SCAN+rVV10, from cells of slightly less and more volume with the shape and atoms relaxed, at 0 K", "program": "dft", "known_error": "In our tests of r²SCAN on three strongly magnetic metals, the net moment's fall with pressure was within 12% of the measured one in two of them, but three times too small in YFe₂, and in 29 crystals whose d ln m/d ln V was 1 or more, another meta-GGA found no magnetic order in half, and typically differed by a factor of two in the rest."}, "notes": ["Its molecules, chains or layers are only weakly bound to one another, so the modulus, and any slope per GPa, is rough."], "caution": "The crystal's structure or ground state is in some doubt; see the notes after the results.", "structure": {"cell": {"a": 13.35, "b": 3.971, "c": 6.559, "beta": 104.36}, "sites": [["La", "4i", 0.1094, 0, 0.3851], ["La", "4i", 0.3846, 0, 0.1485], ["Co", "2a", 0, 0, 0], ["N", "2d", 0, 0.5, 0.5]], "relaxed_in": "r²SCAN+rVV10", "starting_structure": "a calculated one from the Alexandria database"}, "values": {"log_moment_slope_with_log_volume": -1.22, "hydrostatic_bulk_modulus_GPa": 33.7}, "ground_state": {"method": "r²SCAN+rVV10", "program": "dft", "energy_above_hull_meV_per_atom": 93, "magnetic_order": "ferromagnetic", "kind_of_order_is_decided_in_this_method": false}, "notes_on_the_results": {"notes": ["With 2% less and more volume (steps of 0.02 in ln V), and the shape and atoms relaxed, in the same magnetic order, the pressure changes by +0.69 and −0.66 GPa, which is a bulk modulus of 33.7 GPa. Each 1% of volume changes a by 0.64%, b by 0.41% and c by 0.03%, and the angles too.", "The integral of the spin density's size, which is 0.23 μB per atom, changes by +2.32% when squeezed and by −2.57% when stretched, so d ln m/d ln V is −1.22. The net moment changes by +0.020 and −0.013 μB per formula unit.", "The remaining notes are on the crystal's structure and ground state.", "The magnetic order is undecided, since no order with opposed spins was tried. DFT often gives a metal weak moments that the real one lacks, so this one's may not be real."]}, "run_times": {"this_property": ["r²SCAN+rVV10 relaxation in a fixed cell, 9 runs (6 atoms, 540 k-points, spin-polarised): from 31 s (2 steps) to 2.4 min (3 steps) on 16 vCPUs, summing to 14 min."]}}